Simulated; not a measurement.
{"formula": "RbVO(P2O7)", "space_group": "P2_1/c", "property": "point defect", "of": {"defect": "interstitial V"}, "method": {"name": "r²SCAN supercell at one k-point, searched from several starting structures in PBEsol, corrected for its size, and set against HSE06's band edges", "program": "VASP 6.6.1, with our DFT code for the band edges and the permittivity, and pydefect 0.10.1 for the correction"}, "notes": ["Charges from +3 to +1 were calculated, in a supercell of 96 atoms whose images lie 9.4 Å apart. There, at one mean-value k-point, away from Γ, VASP relaxed four defect structures with PBEsol, and then, with r²SCAN, the best at each charge that the defect held. A relaxation stops, often at its first step in the second functional, once it is predicted to gain under 4 meV more in the first or 8 meV in the second, and that gain is counted. One that runs out of steps may have up to 50 meV left. The size correction (after Kumagai and Oba) uses a static permittivity of 5.5 to 11.6 by axis.", "Only its likeliest places were calculated, so a lower one may have been missed.", "The remaining notes are on the crystal's structure and ground state.", "In our tests on thirteen oxides of pentavalent V, the gap in r²SCAN was from 13% narrower than the measured one to 30% wider, and more often wider."], "caution": "Some of these results are doubtful; see the notes after them.", "structure": {"cell": {"a": 4.694, "b": 9.078, "c": 16.617, "beta": 91.62}, "sites": [["Rb", "4e", 0.1487, 0.1654, 0.4187], ["V", "4e", 0.1033, 0.0851, 0.1656], ["P", "4e", 0.3515, 0.0879, 0.7416], ["P", "4e", 0.4077, 0.7043, 0.9002], ["O", "4e", 0.0356, 0.0229, 0.8981], ["O", "4e", 0.0958, -0.0185, 0.7415], ["O", "4e", 0.1615, 0.739, 0.3459], ["O", "4e", 0.2846, 0.253, 0.2554], ["O", "4e", 0.3501, 0.1825, 0.0922], ["O", "4e", 0.3201, 0.6427, 0.9781], ["O", "4e", 0.4141, 0.5335, 0.7003], ["O", "4e", 0.4647, 0.0686, 0.6516]], "relaxed_in": "r²SCAN", "starting_structure": "a measured one from the Crystallography Open Database"}, "values": {"stable_charges": null, "transition_levels": null, "formation_energy_with_fermi_level_at_valence_band_top_eV": null, "formation_energy_with_fermi_level_in_mid_gap_eV": null}, "ground_state": {"method": "r²SCAN", "program": "our DFT code", "energy_above_hull_meV_per_atom": 0, "magnetic_order": "none"}, "notes_on_the_results": {"notes": ["The band edges are HSE06's, by our DFT code, 3.5 eV apart. Aligned by the mean electrostatic potential, HSE06's valence-band top lies 0.79 eV below r²SCAN's, and its conduction-band bottom 0.54 eV above r²SCAN's, whose gap is 2.16 eV with the supercell's settings. Unless it is said below, a deep level stays put while those edges move, so its depth changes by that edge's shift.", "The defect's levels aren't settled, since at a charge of +3 and +1 the whole cell rearranged. Started from the same rearrangement, the perfect supercell gains nothing that matters in PBEsol, so the rearrangement is the defect's own, and reaches too far for this cell.", "These further numbers aren't settled. States at a charge of +3 and +1 aren't counted, since the whole cell rearranged. If they are counted, then by r²SCAN's own states, at +3 and +1, (+3/+1) lies 0.62 eV below the conduction-band bottom. The formation energy in mid-gap is then 0.93 eV, under the conditions of growth that favour the defect most.", "The remaining notes are on the crystal's structure and ground state.", "Learned potentials relaxed some other structures of this formula and put them higher, and DFT didn't calculate them, so one may still be lower."], "on_the_method": {"known_error": "This sort of defect wasn't checked systematically, but donors' levels deeper than 0.1 eV were 0.4 eV from measured ones on average, and anion vacancies' 0.6 eV; formation energies were 0.5 eV off for Schottky and Frenkel pairs, nearly all in halides, and a like calculation of neutral oxygen vacancies was 0.8 eV off."}}, "run_times": {"this_property": ["Our DFT code, r²SCAN single point (48 atoms, 16 k-points): 8 s on 16 vCPUs (AMD EPYC).", "Our DFT code, HSE06 single point (48 atoms, 20 k-points): 4.3 min on 32 vCPUs (Intel Xeon).", "Our DFT code, r²SCAN single point with band energies (48 atoms, 30 k-points, bands at 4 k-points): 14 s on 16 vCPUs (AMD EPYC).", "Our DFT code, r²SCAN DFPT Γ-point phonons, permittivity and Born charges with their ground state (48 atoms, 30 k-points, further k-points of its own for the field's response): 4.4 min on 16 vCPUs (AMD EPYC).", "pydefect, finite-size charge corrections, 5 runs: 2 to 3 s each on 4 vCPUs (AMD EPYC), summing to 13 s.", "Its runs, timed or not, include those on the perfect crystal, and any on an element, but not those behind its hull of competing phases."]}}